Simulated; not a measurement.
{"property": "how strain changes a point defect's energies", "host": "rock-salt TaC", "formula": "TaC", "defect": "In on a site of Ta", "symbol": "In_Ta", "method": "Plane-wave PAW DFT, in a supercell of 128 sites with 6×6×6 k-points, Methfessel–Paxton smearing of 0.2 eV and the defect's own symmetry, at 0 K and without vibrations, dispersion or spin–orbit coupling. It started on that site and was rattled and relaxed, and no other site was searched. PBEsol relaxed the atoms to 0.005 eV/Å without strain, and to 0.01 at each strain of the series. r²SCAN and RPBE each moved the atoms again, without strain. Each method has its own lattice and elastic constants, and its cutoff's middle is 390 eV in PBEsol, 450 eV in r²SCAN and 390 eV in RPBE. Each relaxed cell was searched for lower electronic states of that symmetry. A strained one starts from the unstrained structure and magnetic order, so another form may come lower under strain. Dipoles come from the stress less the perfect supercell's, averaged over the defect's own symmetry.", "known_error": "On about 4×4×4 k-points the main method (PBEsol, or RPBE in Fe, Co and Ni) missed 63 measured volumes of solutes and vacancies in elemental metals by just over 25% of their mean size on average, with every clear sign right, which narrowly fails a mark that was set beforehand. It was worst in iron and for both vacancies that were checked, whose contractions came out about twice the measured ones. No compound was checked. The series' departures from straight lines depend on the k-mesh, and are unsure.", "definitions": "Strain and stress are positive in tension. The conventional cell's a lies along x and its b in the plane of x and y, and tensors are listed as xx, yy, zz, yz, xz and xy. The elastic dipole is minus the formation energy's slope in the strain, with the atoms' chemical potentials fixed. The relaxation volume is that energy's slope in the pressure, where 1 Å³ is 6.24 meV/GPa. It's the crystal's change of volume at a fixed number of sites. An atom's listed neighbours are only its nearest, and may leave out bonds that are over about a tenth longer. Under biaxial strain the crystal is a film on the named plane with a free face, and under uniaxial stress a bar along the named direction with free sides, both by linear elasticity.", "notes": [], "host_crystal": {"space_group": "Fm-3m", "a_b_c_Å": {"PBEsol": [4.439, 4.439, 4.439], "r²SCAN": [4.462, 4.462, 4.462], "RPBE": [4.495, 4.495, 4.495]}, "volume_per_atom_Å3": {"PBEsol": 10.93, "r²SCAN": 11.1, "RPBE": 11.36}, "bulk_modulus_GPa": {"PBEsol": 341, "r²SCAN": 336, "RPBE": 310}, "elastic_constants_in_PBEsol_GPa": {"C11": 774, "C12": 125, "C44": 185}}, "structure_in_PBEsol": {"point_group_within_0.04_Å": "m-3m", "in_words": "One In has 6 C at 2.28 Å, and lies on a site of Ta, which in the perfect crystal has 6 neighbours at a mean 2.22 Å.", "nearest_atoms_Å": ["In 0.00 0.00 0.00", "C 2.28 0.00 0.00", "C 0.00 0.00 -2.28", "C 0.00 0.00 2.28", "C 0.00 -2.28 0.00", "C 0.00 2.28 0.00", "C -2.28 0.00 0.00"]}, "Bader_charges_and_volumes_in_PBEsol": "In +1.39 e and 11.2 Å³; the perfect host's C -1.86 e and 10.9 Å³; the perfect host's Ta +1.86 e and 10.9 Å³", "elastic_dipole_eV": {"PBEsol": [8.7, 8.7, 8.7, 0.0, 0.0, 0.0], "r²SCAN": [8.9, 8.9, 8.9, 0.0, 0.0, 0.0], "RPBE": [8.8, 8.8, 8.8, 0.0, 0.0, 0.0]}, "relaxation_volume_Å3": {"PBEsol": 4.1, "r²SCAN": 4.2, "RPBE": 4.6}, "slopes_of_the_formation_energy": {"meV_per_%_of_biaxial_strain": {"(0 0 1)": {"PBEsol": -146, "r²SCAN": -146, "RPBE": -146}}, "meV_per_%_of_strain_under_uniaxial_stress": {"[1 0 0]": {"PBEsol": -63, "r²SCAN": -62, "RPBE": -62}}}, "agreement_of_the_methods": "Each of the defect's volumes and slopes has 3 methods. Of the 3 that aren't close to zero, they agree on every sign, and their range is a median 2% of the largest size.", "series_in_PBEsol": {"hydrostatic_pressure": {"volume_change_%": [-1.5, 0.0, 1.5], "pressure_GPa": [5.29, 0.0, -4.95], "defect": {"change_in_formation_energy_meV": [130, 0, -131], "mean_distance_from_In_to_its_6_nearest_C_Å": [2.269, 2.282, 2.296]}}, "biaxial_strain_on_(0 0 1)": {"strain_%": [-2.0, -1.0, 0.0, 1.0, 2.0], "stress_GPa": [-19.39, -9.12, 0.0, 8.07, 15.18], "volume_change_per_unit_strain": 1.68, "defect": {"change_in_formation_energy_meV": [269, 141, 0, -151, -311], "mean_distance_from_In_to_its_6_nearest_C_Å": [2.253, 2.267, 2.282, 2.297, 2.313]}}, "uniaxial_stress_along_[1 0 0]": {"strain_%": [-1.0, 0.0, 1.0], "stress_GPa": [-7.78, 0.0, 7.0], "volume_change_per_unit_strain": 0.72, "defect": {"change_in_formation_energy_meV": [60, 0, -67], "mean_distance_from_In_to_its_6_nearest_C_Å": [2.276, 2.282, 2.289]}}}, "run_times": ["PBEsol relaxation, in the DFT code (128 atoms): 44 s on 32 vCPUs (AMD EPYC).", "PBEsol relaxation and search for lower states of the perfect supercell, in the DFT code (128 atoms): 142 s on 32 vCPUs (Intel Xeon).", "PBEsol relaxation and search for lower states, in the DFT code (128 atoms): 490 s on 32 vCPUs (AMD EPYC).", "PBEsol relaxations and searches for lower states under strain of the perfect supercell, in the DFT code, 3 runs (128 atoms): 517 to 1,836 s each on 32 vCPUs (AMD EPYC, Intel Xeon).", "PBEsol relaxations and searches for lower states under strain, in the DFT code, 3 runs (128 atoms): 958 to 2,537 s each on 32 vCPUs (AMD EPYC, AMD EPYC 9755).", "r²SCAN relaxation and search for lower states of the perfect supercell, in the DFT code (128 atoms): 193 s on 32 vCPUs (AMD EPYC).", "r²SCAN relaxation and search for lower states, in the DFT code (128 atoms): 871 s on 32 vCPUs (AMD EPYC).", "RPBE relaxation and search for lower states of the perfect supercell, in the DFT code (128 atoms): 167 s on 32 vCPUs (Intel Xeon).", "RPBE relaxation and search for lower states, in the DFT code (128 atoms): 1,162 s on 32 vCPUs (Intel Xeon)."]}